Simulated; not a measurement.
{"formula": "EuCuScS3", "space_group": "Cmcm", "property": "magnetocrystalline anisotropy and orbital moments", "method": {"name": "r²SCAN with spin–orbit coupling, by second variation with a local stand-in for r²SCAN's exchange–correlation kernel in the spins' response", "program": "dft", "known_error": "On insulators of Gd and Eu in our tests, the results that passed our checks missed the measured anisotropy by up to 0.4 meV for each such atom."}, "notes": ["These values belong to the calculated collinear order, which may well not be the real one, and another order would have others.", "The finest k-mesh has 768 points, with 133 empty bands and a smearing of 0.05 eV.", "The remaining notes are on the crystal's structure and ground state.", "r²SCAN can make the volume of a compound of divalent Eu 5% too small.", "r²SCAN puts europium's filled 4f states too high, so the real gap may be much wider than r²SCAN's.", "r²SCAN can choose the wrong magnetic order, or give one to a crystal that really has none."], "caution": "Some of these results are doubtful; see the notes after them.", "values": {"anisotropy_constant_MJ_per_m3": null}, "structure": {"cell": {"a": 3.804, "b": 12.679, "c": 9.71}, "sites": [["Eu", "4c", 0, 0.2503, 0.25], ["Cu", "4c", 0, 0.5273, 0.25], ["Sc", "4a", 0, 0, 0], ["S", "4c", 0, 0.9239, 0.25], ["S", "8f", 0, 0.3653, 0.5607]], "relaxed_in": "r²SCAN", "starting_structure": "a calculated one from the Open Quantum Materials Database"}, "ground_state": {"method": "r²SCAN", "program": "dft", "energy_above_hull_meV_per_atom": 0, "magnetic_order": "antiferromagnetic", "kind_of_order_is_decided_in_this_method": false}, "notes_on_the_results": {"notes": ["None of the figures below is given as a value, since in r²SCAN Eu's f shell has an orbital moment of 0.21 μB against its spin, so it isn't just half filled, and semilocal functionals misjudge f levels that lie so near the Fermi level.", "Spin–orbit coupling is added to the collinear state by second variation. In r²SCAN the spin moments within atomic spheres are Eu ±6.80 μB. Without spin–orbit coupling, and on a rough k-mesh, the gap is about 0.1 eV.", "The easiest direction comes out as c. Spins along b cost 1.53 meV per magnetic atom more, and along a, the hardest, 2.55. The barrier between the first two is K = 2.10 MJ/m³, to within about 0.49 from the k-points and their smearing.", "Orbital moments within atomic spheres, in second variation, with the spins along c and then along b, and positive where parallel to the atom's spin: Eu −0.205 and −0.178 μB.", "Nor is the anisotropy settled, since in the self-consistent runs with spin–orbit coupling it has next to no gap.", "In the calculated order, spins are parallel out to 3.80 Å, and opposed in all of the Eu–Eu pairs at 5.21 Å and in none at 6.62 Å. The real crystal's pattern can be another.", "The remaining notes are on the crystal's structure and ground state.", "The magnetic order is undecided, since the lowest states are too close to rank with confidence."]}, "run_times": {"this_property": ["r²SCAN single point with force-theorem magnetic anisotropy (12 atoms, 96 k-points, spin-polarised): 6.0 min on 4 vCPUs (Intel Xeon).", "r²SCAN single point with force-theorem magnetic anisotropy (12 atoms, 96 k-points, 768-point k-mesh for the non-self-consistent bands, spin-polarised): 98 s on 16 vCPUs (AMD EPYC).", "pymatgen, Ewald sums of magnetic dipoles: 1 s on 4 vCPUs (AMD EPYC).", "r²SCAN+SOC single point (12 atoms, 768 k-points): 5.0 min on 16 vCPUs (AMD EPYC).", "Together these used 2.2 vCPU-hours."]}}